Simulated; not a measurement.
{"formula": "Na2NpF8", "space_group": "I4/mmm", "property": "refractive index and optical absorption", "method": {"name": "r²SCAN by independent particles, moved to HSE06's gap, without excitons, local fields, phonons or spin–orbit coupling", "program": "dft", "known_error": "We have no test on magnets, and in our tests on 54 other crystals with direct gaps over 1.2 eV, it missed the refractive index measured below the gap by 3% on average."}, "notes": ["Spin–orbit coupling, which is left out, splits a partly filled f shell, and may change the gap and this spectrum markedly.", "The onsets share the error of HSE06's gap. We have no test on such magnets, and in our tests on four magnetic dioxides of actinides HSE06 missed the measured gap by 0.3 eV on average.", "Coordinates of k are in the reciprocal axes of the conventional cell.", "The remaining notes are on the crystal's structure and ground state.", "A partly filled 5f shell has several states in r²SCAN, and a calculation can end in one that is up to 0.1 eV per atom above the lowest, with another gap and another ranking of the magnetic orders.", "The ground state's moments on neptunium are the spins alone, without the orbital moments that spin–orbit coupling brings. The real moments on neptunium, and their order, may be quite different, or they may vanish.", "r²SCAN puts the filled 5f levels of neptunium too high and the empty ones too low, so the real gap may be much wider than r²SCAN's, as it was by 1.5 to 2 eV in our tests of three dioxides.", "With spin–orbit coupling a gap in r²SCAN is usually too narrow, so it needn't be nearer the real one than the gap without.", "r²SCAN can choose the wrong magnetic order, or give one to a crystal that really has none."], "caution": "Some of these results are doubtful; see the notes after them.", "structure": {"cell": {"a": 5.502, "c": 10.39}, "sites": [["Na", "4d", 0, 0.5, 0.25], ["Np", "2a", 0, 0, 0], ["F", "16m", 0.2209, 0.2209, 0.1183]], "relaxed_in": "r²SCAN", "starting_structure": "a guess, made by putting other elements into another crystal's structure, and relaxing or resizing it with learned potentials"}, "values": {"refractive_index_at_long_wavelengths": 1.6, "electronic_permittivity": 2.58, "refractive_index_at_589_nm": 1.64, "refractive_index_at_589_nm_by_polarisation": {"across c": 1.62, "along c": 1.67}, "birefringence_at_long_wavelengths": 0.042, "birefringence_at_589_nm": 0.049, "abbe_number": 27, "onset_of_direct_absorption_at_1_per_μm_eV": 4.59, "onset_above_band_gap_eV": 1.37, "onset_of_direct_absorption_at_10_per_μm_eV": 4.88, "direct_absorption_at_589_nm_per_μm": 0, "efficiency_of_an_ideal_solar_cell_0.5_μm_thick_by_direct_absorption_percent": 0.5}, "ground_state": {"method": "r²SCAN", "program": "dft", "energy_above_hull_meV_per_atom": 29, "magnetic_order": "ferromagnetic", "kind_of_order_is_decided_in_this_method": false}, "notes_on_the_results": {"notes": ["Every transition is moved up by 2.39 eV, which makes the least direct gap 3.23 eV, as in HSE06. That is also its band gap, to within 0.02 eV.", "The transition across r²SCAN's least direct gap, at the zone-boundary point k = (0.5, 0.5, 0), is forbidden or nearly so: its Kane energy 2|p|²/m is under 0.01 eV. No transition at that point up to 3.0 eV higher has a mean Kane energy of 1 eV.", "Direct absorption that is under 1 per μm, but can still matter in a thick piece, begins at the least direct gap of 3.23 eV.", "Some polarisation reaches 1 per μm at 3.29 eV, but from 3.31 to 4.56 eV none does, and only at 4.73 eV do they all. By axis, it is first reached at 4.73 eV across c and 3.29 eV along c. In between, the strongest absorption falls back to 0.00 per μm, at 3.77 eV.", "Up to 10 eV, the mean ε₂, smoothed by 0.1 eV, has 6 peaks, of which the lowest in energy and the most prominent are 1.2 at 5.0 eV, 3.0 at 5.9 eV, 3.4 at 7.9 eV and 2.5 at 9.7 eV.", "The shift exceeds the gap that it corrects, so the strength of the absorption near the edge is uncertain. Where that absorption is strong, the index is uncertain too, even at long wavelengths. In a magnet one shift for all transitions is crude, and those within an ion's own shell, which colour many such crystals, are missing. With Np, spin–orbit coupling could lower the edge by anything from almost nothing to about 1.2 eV, and no value from this spectrum is corrected for that. If p, d or f levels of Np form a band edge, spin–orbit coupling mixes them, which can brighten a weak or forbidden transition, though not one that parity forbids, and can shrink the spread between polarisations. r²SCAN misplaces the f levels of Np, so the transitions from or to them are unreliable.", "A weaker band lies below the main absorption, and the onset at 1 per μm may be either's.", "The remaining notes are on the crystal's structure and ground state.", "The magnetic order is undecided, since the lowest states are too close to rank with confidence."]}, "run_times": {"this_property": ["HSE06 single point with band energies, 2 runs (11 atoms, 75 k-points, bands at 4 k-points, spin-polarised): 70 to 82 s each on 16 vCPUs (Intel Xeon).", "PBEsol+U single point, 2 runs (11 atoms, 16 k-points, spin-polarised): 5 to 9 s each on 4 vCPUs (Intel Xeon).", "PBEsol+U search for the lowest filling of the orbitals (11 atoms, 16 k-points, spin-polarised, light settings): 54 s on 4 vCPUs (Intel Xeon).", "r²SCAN single point with independent-particle optics, 2 runs (11 atoms, 256 k-points, spin-polarised): 44 s (1 k-point for the optics, 27 empty bands) and 6.2 min (46 empty bands, k·p interpolation between the k-points) on 4 vCPUs (Intel Xeon).", "Together these used 73 vCPU-minutes."]}}